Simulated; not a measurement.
{"formula": "Hf3NiC", "space_group": "Cmcm", "property": "optical response and colour of a metal", "method": {"name": "r²SCAN", "program": "dft", "known_error": "In our tests on 21 metals, its reflectance near 633 nm missed the measured one by 4 percentage points in the median, but by 19 to 28 in copper, TiN and AuAl₂, and in an earlier test by 38 in VN."}, "notes": ["The spectrum is that of independent particles, without local fields or spin–orbit coupling. The free electrons' damping isn't calculated, but taken as 0.1 eV. The transitions between bands are smeared by 0.1 eV, and their lifetimes, which would smooth peaks and dips, are left out.", "A reflectance is a flat surface's at normal incidence, and the colour is that of its mirror reflection in daylight. They and ε are means over polarisations. The film is free-standing and has that mean ε, and the sunlight is AM1.5G. The sphere is far smaller than the wavelength, and a value for a range is a mean over photon energy.", "The lowest plasmon is taken as the first energy at which ε₁ rises through zero with an ε₂ under 2, or under 5 if that zero is sharp. The strongest peak of energy loss can lie far higher. Over 8 eV ε₁ often grazes zero, so the plasmon can be many eV wide, and another zero could have counted. Its energy hasn't been tested against measurement."], "structure": {"cell": {"a": 3.282, "b": 11.133, "c": 8.771}, "sites": [["Hf", "4c", 0, 0.0667, 0.25], ["Hf", "8f", 0, 0.3687, 0.0648], ["Ni", "4c", 0, 0.7497, 0.25], ["C", "4a", 0, 0, 0]], "relaxed_in": "r²SCAN", "starting_structure": "a calculated one from the Alexandria database"}, "values": {"unscreened_plasma_energy_of_free_electrons_eV": 2.83, "least_unscreened_plasma_energy_over_polarisations_eV": 1.88, "polarisation_of_plasmon_and_onset": "along a", "lowest_plasmon_eV": 18.72, "interband_onset_eV": null, "reflectance_percent": {"450 nm": 41, "550 nm": 53, "633 nm": 58, "650 nm": 59}, "permittivity_at_633_nm": {"ε1": -4.2, "ε2": 19}, "interband_ε2": {"0.5 eV": 55, "0.75 eV": 41, "1 eV": 32, "1.25 eV": 30, "1.5 eV": 29, "2 eV": 18, "3 eV": 9.3, "5 eV": 8.3}, "plasmonic_quality_−ε1/ε2_at_633_nm": 0.22, "colour_CIELAB": {"L*": 78, "a*": -2, "b*": 11, "C*": 11}, "sunlight_absorbed_by_an_opaque_piece_percent": 44, "daylight_through_a_10_nm_film_percent": 28, "width_of_hyperbolic_range_eV": 0.0, "absorption_of_a_small_sphere_in_water_um2_per_um3": {"400 to 700 nm": 20, "700 to 1350 nm": 4.5}, "mean_interband_ε2_from_800_to_2500_nm": 37}, "ground_state": {"method": "r²SCAN", "program": "dft", "energy_above_hull_meV_per_atom": 10, "magnetic_order": "none"}, "notes_on_the_results": {"notes": ["The free electrons' plasma energy is 2.83 eV (3.7 along a, 1.9 along b and 2.5 along c). The plasmon is given for light polarised along a, where the crystal conducts best. That polarisation's ε₁ first rises through zero at 3.69 eV, but with an ε₂ of 8.9 that is too damped to count as a plasmon. The lowest zero that is sharp, or has little loss, is the plasmon at 18.72 eV.", "For light polarised along a, the ε₂ of the transitions between bands is already over 1 at 0.3 eV, the lowest energy that is looked at, so no onset is given. A clear window, in which it stays under 1 just above the plasmon, is looked for only where the plasmon lies under 5 eV.", "At 633 nm, depending on the polarisation, it reflects 58% along a, 56% along b and 59% along c, a contrast of 3 points.", "The absorption of a small sphere of it in water has no strong, clear peak between 0.5 and 5 eV, but rises to 45 μm² per μm³ by 5 eV. The sphere's plasmon needs ε₁ near −3.5 and a small ε₂.", "From 5.81 eV to 7.56 eV, ε₁ is negative for one polarisation and positive for another, and that is the widest of several such stretches. But to count as hyperbolic it has to be larger in size than ε₂ in both, and no such range is 0.05 eV wide. Within that stretch it comes nearest at 7.21 eV, where ε is −1.2 + 5.4i along a, −0.20 + 7.9i along b and 1.6 + 7.2i along c."]}, "run_times": {"this_property": ["r²SCAN single point with independent-particle optics (10 atoms, 432 k-points, 216-point k-mesh for the optics, 191 bands, k·p interpolation between the k-points): 3.6 min on 4 vCPUs (AMD EPYC)."]}}